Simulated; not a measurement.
{"series": "Au in the voids of amorphous alloys that are about half Co", "what_changes": "the other metal", "about": "These values are gathered from the members' own records, and the series may have further members that aren't given here. A pair of members is compared in the methods that have both. The methods disagree on it if two put it in opposite orders, each by more than any stated margin, and it's otherwise too close to tell if one is within that margin. Signs are counted likewise. A percentage is null where the mean size is within the margin. Agreement between methods doesn't show that they're right.", "quantities": [{"quantity": "the mean solution energy of an extra atom that was put into a void, against its element, in eV", "methods_and_checks": ["Plane-wave PAW DFT, on paths that a learned potential proposed, in cells of 100 to 120 atoms that learned potentials quenched. The other methods are single points on them, and PBEsol's and RPBE's are scaled to their own volumes. This missed its check. In 16 scored cases in glasses of metals alone, the main method's mean barrier was on average 48% from the measured activation energy of diffusion (Hahn et al., 1987; Dörner and Mehrer, 1991; Sharma et al., 1994; Faupel et al., 2003; Rigoni et al., 2024), and too low in all, where our mark was 20%. So these single hops' barriers and rates shouldn't be taken for those of long-range diffusion. Changes between guests in one glass were off by a mean of 0.18 eV, or 65% of their measured size, and 8 of the 8 over 0.3 eV had the right sign. Ag's mean barrier in CuZr was 32% over a doubtful measurement that we had set aside beforehand. No solution energy was checked. Sites differ, so in nitrides and carbides a case's mean solution energy has a standard error of about 0.24 eV (34% of its typical size), and its mean barrier one of 0.23 eV (18%). In other hosts those are 0.16 eV (26%) and 0.18 eV (16%)."]}, {"quantity": "the mean barrier of the lowest single hop that was found from where it came to rest, in eV", "methods_and_checks": ["Plane-wave PAW DFT, on paths that a learned potential proposed, in cells of 100 to 120 atoms that learned potentials quenched. The other methods are single points on them, and PBEsol's and RPBE's are scaled to their own volumes. This missed its check. In 16 scored cases in glasses of metals alone, the main method's mean barrier was on average 48% from the measured activation energy of diffusion (Hahn et al., 1987; Dörner and Mehrer, 1991; Sharma et al., 1994; Faupel et al., 2003; Rigoni et al., 2024), and too low in all, where our mark was 20%. So these single hops' barriers and rates shouldn't be taken for those of long-range diffusion. Changes between guests in one glass were off by a mean of 0.18 eV, or 65% of their measured size, and 8 of the 8 over 0.3 eV had the right sign. Ag's mean barrier in CuZr was 32% over a doubtful measurement that we had set aside beforehand. No solution energy was checked. Sites differ, so in nitrides and carbides a case's mean solution energy has a standard error of about 0.24 eV (34% of its typical size), and its mean barrier one of 0.23 eV (18%). In other hosts those are 0.16 eV (26%) and 0.18 eV (16%)."], "members": [{"member": "amorphous Co₅₀Ti₅₀"}, {"member": "amorphous Co₅₀Zr₅₀"}, {"member": "amorphous Co₅₀Ta₅₀"}, {"member": "amorphous Co₅₅W₄₅"}]}, {"quantity": "the mean energy at that hop's top, against the guest's element, in eV", "methods_and_checks": ["Plane-wave PAW DFT, on paths that a learned potential proposed, in cells of 100 to 120 atoms that learned potentials quenched. The other methods are single points on them, and PBEsol's and RPBE's are scaled to their own volumes. This missed its check. In 16 scored cases in glasses of metals alone, the main method's mean barrier was on average 48% from the measured activation energy of diffusion (Hahn et al., 1987; Dörner and Mehrer, 1991; Sharma et al., 1994; Faupel et al., 2003; Rigoni et al., 2024), and too low in all, where our mark was 20%. So these single hops' barriers and rates shouldn't be taken for those of long-range diffusion. Changes between guests in one glass were off by a mean of 0.18 eV, or 65% of their measured size, and 8 of the 8 over 0.3 eV had the right sign. Ag's mean barrier in CuZr was 32% over a doubtful measurement that we had set aside beforehand. No solution energy was checked. Sites differ, so in nitrides and carbides a case's mean solution energy has a standard error of about 0.24 eV (34% of its typical size), and its mean barrier one of 0.23 eV (18%). In other hosts those are 0.16 eV (26%) and 0.18 eV (16%)."], "members": [{"member": "amorphous Co₅₀Ti₅₀"}, {"member": "amorphous Co₅₀Zr₅₀"}, {"member": "amorphous Co₅₀Ta₅₀"}, {"member": "amorphous Co₅₅W₄₅"}]}]}